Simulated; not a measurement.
{"formula": "RbAuGeSe3", "space_group": "C2/m", "property": "effective masses", "method": {"name": "r²SCAN+rVV10 without spin–orbit coupling or phonons, as the bare bands' conductivity masses, averaged over each edge's carriers at 300 K", "program": "The DFT code and BoltzTraP2 26.3.1", "known_error": "In our tests against HSE06 with spin–orbit coupling, r²SCAN's mean masses were 8% off for the electrons of 12 semiconductors and 13% off for the holes of nine, which were mostly too light."}, "notes": ["A carrier's mass is the harmonic mean over directions.", "The distance to the next band is the least at one k-point, among the states within 0.1 eV of the edge.", "Spin–orbit coupling on its heavy atoms can change the masses markedly.", "Coordinates of k are in the reciprocal axes of the conventional cell.", "The remaining notes are on the crystal's structure and ground state.", "The gap in r²SCAN+rVV10 is typically 20 to 30% too narrow, by our tests."], "values": {"electron_mass_mₑ": 0.45, "electron_masses_by_direction_mₑ": {"along b": 0.26, "at 9° from a": 0.47, "at 9° from the normal to the ab plane": 1.9}, "electron_density_of_states_mass_mₑ": 0.57, "effective_density_of_conduction_states_at_300_K_per_cm3": 1.1e+19, "conduction_bottom_at": "zone-boundary point k = (0, 0, 0.5)", "distance_to_the_next_conduction_band_eV": 0.37, "hole_mass_mₑ": 1.0, "hole_masses_by_direction_mₑ": {"along b": 0.54, "at 9° from a": 1.1, "at 9° from the normal to the ab plane": 3.5}, "hole_density_of_states_mass_mₑ": 1.6, "effective_density_of_valence_states_at_300_K_per_cm3": 4.9e+19, "valence_top_at": "near k = (0.07, 0, 0.07)", "distance_to_the_next_valence_band_eV": 0.03}, "structure": {"cell": {"a": 13.469, "b": 7.494, "c": 7.622, "beta": 108.54}, "sites": [["Rb", "4i", 0.1471, 0, 0.7394], ["Au", "4g", 0, 0.2184, 0], ["Ge", "4i", 0.4236, 0, 0.6193], ["Se", "4i", 0.3892, 0, 0.2887], ["Se", "8j", 0.1372, 0.2311, 0.2955]], "relaxed_in": "r²SCAN+rVV10", "starting_structure": "a calculated one from the Alexandria database"}, "ground_state": {"method": "r²SCAN+rVV10", "program": "dft", "energy_above_hull_meV_per_atom": 14, "magnetic_order": "none"}, "run_times": {"this_property": ["r²SCAN+rVV10 single point with band energies, 6 runs (12 atoms, 3×3×3 k-mesh): from 6 s (bands at 46 k-points) to 34 s (bands at 320 k-points) on 16 vCPUs, summing to 1.8 min.", "r²SCAN+rVV10 single point with band energies (12 atoms, 3×3×3 k-mesh, bands at 1 k-point): 6 s on 4 vCPUs (AMD EPYC).", "BoltzTraP2, band interpolation and Boltzmann transport (12 atoms, 4 bands, 625 irreducible k-points): 16 s on 4 vCPUs (Intel Xeon).", "Together these used 30 vCPU-minutes."]}}